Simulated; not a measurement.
{"formula": "Ca4PdIn", "space_group": "C2/c", "property": "optical response and colour of a metal", "method": {"name": "r²SCAN", "program": "dft", "known_error": "In our tests on 21 metals, its reflectance near 633 nm missed the measured one by 4 percentage points in the median, but by 19 to 28 in copper, TiN and AuAl₂, and in an earlier test by 38 in VN."}, "notes": ["The spectrum is that of independent particles, without local fields or spin–orbit coupling. The free electrons' damping isn't calculated, but taken as 0.1 eV. The transitions between bands are smeared by 0.1 eV, and their lifetimes, which would smooth peaks and dips, are left out.", "A reflectance is a flat surface's at normal incidence, and the colour is that of its mirror reflection in daylight. They and ε are means over polarisations. The film is free-standing and has that mean ε, and the sunlight is AM1.5G. The sphere is far smaller than the wavelength, and a value for a range is a mean over photon energy.", "The lowest plasmon is taken as the first energy at which ε₁ rises through zero with an ε₂ under 2, or under 5 if that zero is sharp. The strongest peak of energy loss can lie far higher. Over 8 eV ε₁ often grazes zero, so the plasmon can be many eV wide, and another zero could have counted. Its energy hasn't been tested against measurement."], "structure": {"cell": {"a": 9.228, "b": 13.995, "c": 6.06, "beta": 110.76}, "sites": [["Ca", "8f", 0.116, 0.1712, 0.0627], ["Ca", "8f", 0.2063, 0.4281, 0.3496], ["Pd", "4e", 0, 0.0015, 0.25], ["In", "4e", 0, 0.6318, 0.25]], "relaxed_in": "r²SCAN", "starting_structure": "a calculated one from the Alexandria database"}, "values": {"unscreened_plasma_energy_of_free_electrons_eV": 2.58, "least_unscreened_plasma_energy_over_polarisations_eV": 2.38, "polarisation_of_plasmon_and_onset": "in the direction in which the crystal conducts best", "lowest_plasmon_eV": 9.71, "interband_onset_eV": null, "reflectance_percent": {"450 nm": 57, "550 nm": 64, "633 nm": 67, "650 nm": 67}, "permittivity_at_633_nm": {"ε1": -9.6, "ε2": 10}, "interband_ε2": {"0.5 eV": 62, "0.75 eV": 52, "1 eV": 37, "1.25 eV": 24, "1.5 eV": 18, "2 eV": 9.5, "3 eV": 3.0, "5 eV": 3.7}, "plasmonic_quality_−ε1/ε2_at_633_nm": 0.94, "colour_CIELAB": {"L*": 84, "a*": -1, "b*": 7, "C*": 7}, "sunlight_absorbed_by_an_opaque_piece_percent": 36, "daylight_through_a_10_nm_film_percent": 44, "width_of_hyperbolic_range_eV": 0.0, "absorption_of_a_small_sphere_in_water_um2_per_um3": {"400 to 700 nm": 44, "700 to 1350 nm": 6.0}, "mean_interband_ε2_from_800_to_2500_nm": 37}, "ground_state": {"method": "r²SCAN", "program": "dft", "energy_above_hull_meV_per_atom": 56, "magnetic_order": "none"}, "notes_on_the_results": {"notes": ["The free electrons' plasma energy is 2.58 eV (2.8 nearly perpendicular to the bc plane, 2.5 along b and 2.4 at 4° from c). The plasmon is given for light polarised in the direction in which the crystal conducts best. That polarisation's ε₁ first rises through zero at 3.11 eV, but with an ε₂ of 3.0 that is too damped to count as a plasmon. With such a loss a zero counts only if its width is under a fifth of its energy, and this one's width is 0.83 eV. The lowest zero that is sharp, or has little loss, is the plasmon at 9.71 eV.", "Up to 8 eV, the mean ε₂ of the transitions between bands has a local peak of 5.7 at 3.9 eV. For light polarised in the direction in which the crystal conducts best, the ε₂ of the transitions between bands is already over 1 at 0.3 eV, the lowest energy that is looked at, so no onset is given. A clear window, in which it stays under 1 just above the plasmon, is looked for only where the plasmon lies under 5 eV.", "At 633 nm, depending on the polarisation, the reflectance runs from 64 to 72%, a contrast of 8 points.", "Between 0.5 and 5 eV, a small sphere of it in water absorbs with its most prominent peak at 2.92 eV, where its cross-section for each volume is 81 μm² per μm³ and ε is −2.5 + 2.9i for the polarisation that absorbs most. The sphere's plasmon needs ε₁ near −3.5 and a small ε₂.", "From 3.12 eV to 3.98 eV, ε₁ is negative for one polarisation and positive for another, and that is the widest of several such stretches. But to count as hyperbolic it has to be larger in size than ε₂ in both, and no such range is 0.05 eV wide. Within that stretch it comes nearest at 3.48 eV, where ε is −2.0 + 3.1i along c and 2.1 + 4.4i perpendicular to the bc plane."]}, "run_times": {"this_property": ["r²SCAN single point with independent-particle optics (12 atoms, 175 k-points, 222 bands, k·p interpolation between the k-points): 80 s on 16 vCPUs (AMD EPYC)."]}}